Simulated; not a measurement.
{"formula": "La2Pd3Si", "space_group": "Fmmm", "property": "electric field gradients and quadrupole couplings", "method": {"name": "r²SCAN", "program": "our DFT code", "known_error": "In our tests on 74 crystals, 83 quadrupole couplings of various elements lay typically 10% from the measured ones, and within 25% four times in five, though small ones can be far off."}, "notes": ["The gradients are for atoms at rest. Vzz is the tensor's principal value of largest size. A coupling is the size of eQVzz/h, for the isotope's tabulated quadrupole moment Q (Stone, IAEA, INDC(NDS)-0833, 2021). A site's number counts its element's sites in the structure's order."], "caution": "Some of these results are doubtful; see the notes after them.", "values": {"sites": {"La1": {"Vzz_1e21_V_per_m2": -4.13, "asymmetry": 0.89, "Vzz_axis": "along a", "isotope": "139La", "quadrupole_coupling_size_MHz": 20.6, "highest_NQR_line_MHz": 4.03}, "La2": {"Vzz_1e21_V_per_m2": -6.18, "asymmetry": 0.72, "Vzz_axis": "along a", "isotope": "139La", "quadrupole_coupling_size_MHz": 30.8, "highest_NQR_line_MHz": 6.23}, "Pd1": {"Vzz_1e21_V_per_m2": 9.47, "asymmetry": 0.63, "isotope": "105Pd", "quadrupole_coupling_size_MHz": 151, "highest_NQR_line_MHz": 42.5}, "Pd2": {"Vzz_1e21_V_per_m2": 11.7, "asymmetry": 0.62, "isotope": "105Pd", "quadrupole_coupling_size_MHz": 187, "highest_NQR_line_MHz": 52.6}, "Si": {"Vzz_1e21_V_per_m2": 2.07, "asymmetry": 0.33}}}, "structure": {"cell": {"a": 8.093, "b": 8.736, "c": 15.317}, "sites": [["La", "8f", 0.25, 0.25, 0.25], ["La", "8g", 0.2491, 0, 0], ["Pd", "8i", 0, 0, 0.1774], ["Pd", "16m", 0, 0.2347, 0.4125], ["Si", "8i", 0, 0, 0.3336]], "relaxed_in": "r²SCAN", "starting_structure": "a calculated one from the Alexandria database"}, "ground_state": {"method": "r²SCAN", "program": "our DFT code", "energy_above_hull_meV_per_atom": 58, "magnetic_order": "none"}, "notes_on_the_results": {"notes": ["The gradient at Pd1 and Pd2 is what is left of large parts that cancel. In our repeats of gradients over 0.3 × 10²¹ V/m² that passed our other checks, our DFT code's and VASP's sizes differed by over a quarter at 3 of 36 sites of Pd and 12 of 55 of Pt.", "At Pd1, Pd2 and Si, a coarser mesh of k-points may change the gradient by up to a quarter, or by 0.04 × 10²¹ V/m² where it is small.", "Where the asymmetry is near 1, Vzz's sign and axis say little.", "The remaining notes are on the crystal's structure and ground state.", "Another structure of this formula, one from Alexandria in space group Pmm2, lies 16 meV per atom below the crystal."]}, "run_times": {"this_property": ["Our DFT code, r²SCAN single point with electric field gradients, 2 runs (12 atoms): 19 s (360 k-points) and 24 s (720 k-points) on 16 vCPUs (Intel Xeon)."]}}